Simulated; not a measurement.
{"formula": "ZnTe", "space_group": "F-43m", "property": "the elastic constants, and the bulk, shear and Young's moduli", "method": {"name": "small strains, starting from the crystal as relaxed in rev-vdW-DF2", "program": "VASP 6.6.1", "run_in": "rev-vdW-DF2", "as_run": ["VASP strained the relaxed crystal, in rev-vdW-DF2."], "in_general": "The cell is strained slightly along each independent direction, its atoms are relaxed, and the elastic constants are read from the stresses, in the ground state's own method and magnetic order. The moduli are Hill's means for a dense polycrystal at 0 K. They say how a perfect crystal gives at first, and nothing of when it yields or breaks. Our DFT code, VASP or ABINIT gives the forces and stresses, and our own scripts fit the constants to them. Outside our DFT code they also relax the atoms, and they correct VASP's stress for its cutoff."}, "notes": ["VASP strained the relaxed crystal, in rev-vdW-DF2."], "values": {"bulk_modulus_in_GPa": 46, "shear_modulus_in_GPa": 22, "Young's_modulus_in_GPa": 57}, "structure": {"cell": {"a": 6.139}, "sites": [["Zn", "4a", 0, 0, 0], ["Te", "4c", 0.25, 0.25, 0.25]], "relaxed_in": "rev-vdW-DF2", "starting_structure": "a measured one from the Crystallography Open Database"}, "notes_on_the_results": {"notes": ["Elastic constants in GPa (atoms relaxed under strains of about 1%): C₁₁ = 64.7, C₁₂ = 36.0, C₄₄ = 29.9.", "A polycrystal, by Hill's mean: bulk modulus 45.6 GPa, shear modulus 22.2 GPa, Young's modulus 57.4 GPa, Poisson's ratio 0.29."]}, "run_times": {"this_calculation": ["The learned potential PET-OMat, finite-difference Hessian to precondition DFT's relaxation, 2 runs (2 atoms): 7 s each on 4 vCPUs (AMD EPYC).", "VASP, rev-vdW-DF2 relaxation in a fixed cell for the elastic constants, 2 runs (2 atoms, 7×7×7 k-mesh, 2 steps): 20 to 26 s each on 16 vCPUs (AMD EPYC).", "Together these used 13 vCPU-minutes."]}}